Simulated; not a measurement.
{"formula": "RbSbBrF3", "space_group": "P-1", "property": "Bader charges", "method": {"name": "r²SCAN, with Bader's analysis of the density", "program": "our DFT code", "known_error": "In our tests on over 100 crystals, our DFT code's and VASP's mean charges of an element differed by 0.01 e in the median, and by about 0.3 e at most, in perchlorates, where our DFT code's match a calculation with all the electrons."}, "notes": ["A Bader charge is not an oxidation state: in a salt it's usually smaller, and in an alloy it also counts how the atoms share the space.", "Our own script averages the atoms' charges, and gives any maximum of the density on a bond between two like atoms of a non-metal or metalloid to those atoms.", "The values leave out spin–orbit coupling.", "The remaining notes are on the crystal's structure and ground state.", "The gap of a halide in r²SCAN is typically 25 to 35% too narrow, by our tests."], "structure": {"cell": {"a": 4.494, "b": 7.7, "c": 8.97, "alpha": 110.45, "beta": 100.04, "gamma": 104.07}, "sites": [["Rb", "2i", 0.0148, 0.189, 0.3504], ["Sb", "2i", 0.314, 0.6608, 0.2078], ["Br", "2i", 0.437, 0.2675, 0.0714], ["F", "2i", 0.2209, 0.2584, 0.6988], ["F", "2i", 0.305, 0.6232, 0.415], ["F", "2i", 0.3962, 0.9446, 0.3189]], "relaxed_in": "r²SCAN", "starting_structure": "a measured one from the Crystallography Open Database"}, "values": {"mean_charges_e": {"Rb": 0.91, "Sb": 2.06, "Br": -0.68, "F": -0.77}, "mean_basin_volumes_Å3": {"Rb": 26.8, "Sb": 19.1, "Br": 40.8, "F": 16.0}}, "ground_state": {"method": "r²SCAN", "program": "our DFT code", "energy_above_hull_meV_per_atom": 0, "magnetic_order": "none"}, "run_times": {"this_property": ["Our DFT code, r²SCAN single point with Bader charges (12 atoms, 168 k-points): 10 s on 16 vCPUs (AMD EPYC)."]}}